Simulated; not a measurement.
{"formula": "Sc2AlCrO6", "space_group": "R3", "property": "spontaneous polarisation and its reversal", "method": {"name": "r²SCAN+U (U = 1 eV on Cr), by the Berry phase along a path from a relaxed non-polar structure, at 0 K", "program": "The DFT code, with our own scripts for that structure, the path, the branch and the barrier", "known_error": "In our tests on 22 ferroelectric phases, the polarisation at 0 K was typically 28% from the one measured at finite temperature and usually too high, by half or more in all five with barriers under 5 meV per atom. At worst it was 6.6 times the measured one in SrBi₂Ta₂O₉ and 3.5 times in Sn₂P₂S₆, or 1.9 and 2.3 times other published values, which we took up only after seeing those misses. No measurement tests the barrier or the field."}, "notes": ["The polarisation is the change from the reference, a non-polar structure halfway to the reversed crystal, on the one branch that the Berry phase follows over 10 points of a path from there to the crystal, which are interpolated and not relaxed. It is the charge that this route carries, and one that moves other atoms, or turns whole molecules, can give another size or the opposite sign.", "The reference was relaxed with its symmetry held, and is given with its own axes, origin and order of sites.", "The shifts of the crystal's sites run from the reference to the crystal, and are measured from the mean of the O atoms.", "The ideal field comes from the path's steepest slope of the energy against the polarisation, with the whole crystal turning over at once. Real crystals switch at far lower fields, by moving the walls between domains, if they don't break down first.", "Of four far references that were found, DFT was given only the two that a learned potential, PET-OMat, chose after relaxing each itself. No value here is the potential's.", "References were sought only in the cell of the crystal's magnetic order. An antipolar order that needs a larger cell wasn't tried, and could lie far lower, even below the crystal.", "The remaining notes are on the crystal's structure and ground state.", "In our tests on oxides, the gap in r²SCAN with a U missed measured ones by 0.5 eV on average, and was about as often too wide as too narrow.", "r²SCAN+U can choose the wrong magnetic order, or give one to a crystal that really has none."], "caution": "Some of these results are doubtful; see the notes after them.", "values": {"spontaneous_polarisation_μC_per_cm2": 82.6, "switching_barrier_upper_bound_meV_per_atom": 79.0, "polar_well_depth_upper_bound_meV_per_atom": 39.6, "ideal_switching_field_upper_bound_MV_per_cm": 47.1, "its_components_along_the_axes_μC_per_cm2": {"c": 82.6}, "quanta_between_branches_μC_per_cm2": {"c": 212}, "shifts_along_the_polarisation_Å": {"Sc1": 0.23, "Sc2": 1.11, "Al": 0.18, "Cr": 0.15, "O1": -0.08, "O2": 0.08}, "reference_band_gap_eV": 3.75, "reference_energy_above_the_crystal_meV_per_atom": 39.6, "reference_structure": {"space_group": "R-3", "cell": {"a": 5.191, "c": 13.089}, "sites": [["Sc", "6c", 0, 0, 0.2164], ["Al", "3a", 0, 0, 0], ["Cr", "3b", 0, 0, 0.5], ["O", "18f", 0.0235, 0.3979, 0.7547]]}}, "structure": {"cell": {"a": 5.119, "c": 13.447}, "sites": [["Sc", "3a", 0, 0, 0], ["Sc", "3a", 0, 0, 0.4986], ["Al", "3a", 0, 0, 0.2126], ["Cr", "3a", 0, 0, 0.7104], ["O", "9b", 0.0508, 0.3423, 0.281], ["O", "9b", 0.0583, 0.6999, 0.7842]], "relaxed_in": "r²SCAN+U (U = 1 eV on Cr)", "starting_structure": "a calculated one from the Alexandria database"}, "ground_state": {"method": "r²SCAN+U", "program": "dft", "energy_above_hull_meV_per_atom": 52, "magnetic_order": "antiferromagnetic"}, "notes_on_the_results": {"notes": ["The path has a hump, 48% of the way from the crystal to the reference. It may be far smaller or absent on a better path, and another route could be easier. Without the hump, the barrier would be the reference's own height.", "The path has a gap at every point that was calculated.", "Another reference, in space group R32, lies 284 meV per atom above the crystal. Its unrelaxed path's barrier is 284 meV per atom. By that route the polarisation would be 129 μC/cm² along −c, since other atoms end in other places, and so more or less charge is carried across the crystal.", "The search went on to far references, which take a large shear, or a shift of over 1.2 Å for some atom or 0.56 Å as a root mean square. Their paths' values are printed only for comparison, since a real crystal may well not switch by so long a route.", "A far one, in space group P-1, lies 351 meV per atom above the crystal. Its unrelaxed path's barrier is 559 meV per atom, and it carries 129 μC/cm².", "A far one, in space group P-1, lies 351 meV per atom above the crystal. Its unrelaxed path's barrier is 562 meV per atom, and it carries 129 μC/cm²."]}, "run_times": {"this_property": ["r²SCAN+U relaxation, 7 runs (20 atoms, spin-polarised): from 8 s (49 k-points, 2 steps) to 48 s (60 k-points, 13 steps) on 16 vCPUs (AMD EPYC), summing to 2.9 min.", "r²SCAN+U single point, 4 runs (20 atoms, spin-polarised): from 8 s (196 k-points) to 23 s (192 k-points) on 16 vCPUs (AMD EPYC), summing to 64 s.", "r²SCAN+U single point with band energies, 11 runs (20 atoms, spin-polarised): from 10 s (196 k-points, bands at 15 k-points) to 44 s (192 k-points, bands at 324 k-points) on 16 vCPUs (AMD EPYC), summing to 4.3 min.", "r²SCAN+U single point with Berry-phase polarisation, 41 runs (20 atoms, 5×5×5 k-mesh, spin-polarised): 10 to 37 s each on 16 vCPUs (AMD EPYC), summing to 15 min.", "r²SCAN+U single point with Berry-phase polarisation (20 atoms, 5×5×5 k-mesh, spin-polarised): 24 s on 4 vCPUs (AMD EPYC).", "The learned potential PET-OMat, screening of polarisation-switching paths (20 atoms, 4 paths): 29 s on 4 vCPUs (AMD EPYC).", "Together these used 6.2 vCPU-hours."]}}